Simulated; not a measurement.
{"formula": "MgZn6Ga12", "space_group": "R-3", "property": "relaxed structure and formation energy", "method": {"name": "r²SCAN", "program": "dft", "known_error": "On alloys and other crystals with few anions or none in our tests, it missed measured formation enthalpies by 0.05 eV per atom and volumes by 1.5% on average. Its competing phases and elements may have used any of our builds. Put on one zero, their energies agreed within 0.13 meV per atom in nine of ten, but about one magnetic run in fifty ended in another state."}, "notes": ["The hull is built from a list of measured and predicted phases of these elements, in the same method. Most of those were relaxed by a learned potential and then loosely by DFT, which in a few left the potential's cell as it was.", "The states at the Fermi level are averaged over about 0.1 eV.", "A label such as Ga1 counts that element's sites, in the structure's order.", "The formation energy is relative to hcp Mg, hcp Zn and α-Ga.", "Our list of phases has no other structure of this formula, so none was compared."], "structure": {"cell": {"a": 10.966, "c": 9.75}, "sites": [["Mg", "3a", 0, 0, 0], ["Zn", "18f", 0.0291, 0.1511, 0.6973], ["Ga", "18f", 0.0642, 0.4652, 0.6032], ["Ga", "18f", 0.0687, 0.4617, 0.1036]], "relaxed_in": "r²SCAN", "before_relaxation": {"source": "a calculated one from the Alexandria database", "space_group": "R-3", "cell": {"a": 11.363, "c": 9.448}, "sites": [["Mg", "3a", 0, 0, 0], ["Zn", "18f", 0.0241, 0.1443, 0.7034], ["Ga", "18f", 0.0587, 0.4786, 0.6209], ["Ga", "18f", 0.06, 0.463, 0.1102]]}}, "values": {"formation_energy_eV_per_atom": 0.063, "energy_above_hull_meV_per_atom": 92, "cohesive_energy_eV_per_atom": 2.28, "band_gap_eV": 0.0, "states_at_fermi_level_per_eV_per_atom": 0.31, "unenhanced_sommerfeld_coefficient_mJ_per_K2_per_mol_of_atoms": 0.73, "density_g_per_cm3": 6.15, "volume_Å3_per_atom": 17.81, "magnetic_order": "none", "dimensions_of_bonding": 3, "is_polar": false, "nearest_neighbours_Å": {"Zn–Ga": 2.59, "Mg–Ga": 2.73}, "neighbours": {"Mg": "6 Ga at 2.73 Å and 6 Zn at 3.32 Å", "Zn": "6 Ga at 2.59 to 2.77 Å, 2 Zn at 2.64 Å and 1 Mg at 3.32 Å", "Ga1": "2 Zn at 2.60 and 2.67 Å, 5 Ga at 2.66 to 2.93 Å and 1 Mg at 2.73 Å", "Ga2": "4 Zn at 2.59 to 2.77 Å and 5 Ga at 2.66 to 2.91 Å"}, "lowest_mixture_of_other_formulas": [{"formula": "Ga", "share_of_atoms": 0.632}, {"formula": "Mg2Zn11", "space_group": "Pm-3", "share_of_atoms": 0.342, "formation_energy_eV_per_atom": -0.084, "structure_is_from": "the Materials Project"}, {"formula": "Zn", "share_of_atoms": 0.026}], "energy_above_that_mixture_meV_per_atom": 92}, "notes_on_the_results": {"notes": ["DFT reaches this structure both by itself and after a learned potential has taken the relaxation's first steps. No distortion of lower symmetry was looked for, except any that an order of spins or orbitals brings, so the crystal may be unstable against one.", "No lower state came from starting with parallel spins."]}, "run_times": {"relaxation_and_ground_state": ["The learned potential PET-MAD, first guess at the structure, which DFT may not use (19 atoms): 13 s on 4 vCPUs (AMD EPYC).", "r²SCAN single point, 3 runs (19 atoms): from 25 s (100 k-points, light settings) to 43 s (54 k-points, spin-polarised) on 4 vCPUs (Intel Xeon), summing to 96 s.", "r²SCAN single point, 3 runs (19 atoms): from 7 s (100 k-points, spin-polarised, light settings) to 20 s (7×7×7 k-mesh) on 16 vCPUs (Intel Xeon), summing to 40 s.", "r²SCAN relaxation, 2 runs (19 atoms): 12 s (54 k-points, 7 steps) and 22 s (128 k-points, 6 steps) on 16 vCPUs (Intel Xeon).", "r²SCAN single point with band energies (19 atoms, 162 k-points, bands at 149 k-points): 43 s on 16 vCPUs (Intel Xeon).", "Together these used 38 vCPU-minutes."]}}